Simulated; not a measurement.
{"series": "Core levels of the products of the adsorption of the compounds MBr4 on bare W(110)", "what_changes": "the central atom M", "about": "These values are gathered from the members' own records, and the series may have further members that aren't given here. A pair of members is compared in the methods that have both. The methods disagree on it if two put it in opposite orders, each by more than any stated margin, and it's otherwise too close to tell if one is within that margin. Signs are counted likewise. A percentage is null where the mean size is within the margin. Agreement between methods doesn't show that they're right.", "quantities": [{"quantity": "shift of the named atom's line from the free molecule's, in eV", "methods_and_checks": ["Plane-wave PAW DFT in VASP 6.6.1, as the difference of total energies with and without a core hole, corrected on a surface for the hole's periodic images. Each functional takes the same structure, which r²SCAN+rVV10 in our DFT code relaxed, mostly from a learned potential's proposal. Each element's binding energies are tied to one measured line, so the functionals' agreement on their size shows little, and it's their changes between members that test them. The runs have a frozen core, and on our test molecules r²SCAN's 2p shifts of Al, Si, P and S were on average 6 to 7% larger than all-electron PySCF's, by up to 0.6 eV, and some metals' were off by as large a share or more. A small shift whose initial- and final-state parts nearly cancel can be off by a larger one. A member with unlike atoms of an element gives the sort that its note names. Unless the quantity names an element, that atom can be of another element from one member to the next, as the one that binds comes first. Outside metals each face has its own zero, its vacuum level, so a change of binding energy between faces includes that of their potentials, and spectra wouldn't show it as it stands. Members can differ in their site and coverage, and their own records have the known errors."], "members": [{"member": "TiBr4", "note": "2p3/2 of Ti in Br2Ti, bonded to 2 Br, and to 4 W of the surface; counted from free TiBr4's Ti bonded to 4 Br; its own record has a doubt; its sort is unchecked against measurements. The runs have no spin, and for such a Ti cases with and without spin compare poorly.", "RPBE": -4.91, "PBEsol": -4.69}, {"member": "HfBr4", "note": "4f7/2 of Hf in Br4Hf, bonded to 4 Br, and to 4 W of the surface; counted from free HfBr4's Hf bonded to 4 Br; its sort is unchecked against measurements", "r²SCAN": -3.89, "RPBE": -3.78, "PBEsol": -3.59}]}, {"quantity": "Br 3d5/2 binding energy from the Fermi level, in eV", "methods_and_checks": ["Plane-wave PAW DFT in VASP 6.6.1, as the difference of total energies with and without a core hole, corrected on a surface for the hole's periodic images. Each functional takes the same structure, which r²SCAN+rVV10 in our DFT code relaxed, mostly from a learned potential's proposal. Each element's binding energies are tied to one measured line, so the functionals' agreement on their size shows little, and it's their changes between members that test them. The runs have a frozen core, and on our test molecules r²SCAN's 2p shifts of Al, Si, P and S were on average 6 to 7% larger than all-electron PySCF's, by up to 0.6 eV, and some metals' were off by as large a share or more. A small shift whose initial- and final-state parts nearly cancel can be off by a larger one. A member with unlike atoms of an element gives the sort that its note names. Unless the quantity names an element, that atom can be of another element from one member to the next, as the one that binds comes first. Outside metals each face has its own zero, its vacuum level, so a change of binding energy between faces includes that of their potentials, and spectra wouldn't show it as it stands. Members can differ in their site and coverage, and their own records have the known errors."], "members": [{"member": "TiBr4", "note": "3d5/2 of Br, bonded to 3 W of the surface; its sort is unchecked against measurements", "r²SCAN": 69.93, "RPBE": 69.98, "PBEsol": 69.97}, {"member": "HfBr4", "note": "3d5/2 of Br in Br4Hf, bonded to Hf, and to 3 W of the surface; its sort is unchecked against measurements", "r²SCAN": 69.98, "RPBE": 70.02, "PBEsol": 70.0}], "agreement": {"margin": 0.1, "all methods": {"on_each_member's_sign": {"agree": 2, "disagree": 0}, "on_each_pair's_order": {"agree": 0, "disagree": 0, "too_close_to_tell": 1}}, "RPBE against r²SCAN": {"on_each_member's_sign": {"agree": 2, "disagree": 0}, "on_each_pair's_order": {"agree": 0, "disagree": 0, "too_close_to_tell": 1}, "mean_difference": 0.045, "mean_absolute_difference_as_percent_of_the_mean_size": 0.1, "mean_absolute_difference_in_changes_between_members_as_percent_of_their_mean_size": null}, "PBEsol against r²SCAN": {"on_each_member's_sign": {"agree": 2, "disagree": 0}, "on_each_pair's_order": {"agree": 0, "disagree": 0, "too_close_to_tell": 1}, "mean_difference": 0.03, "mean_absolute_difference_as_percent_of_the_mean_size": 0.0, "mean_absolute_difference_in_changes_between_members_as_percent_of_their_mean_size": null}}}, {"quantity": "shift from the substrate's own line, of a surface atom that the species has changed, in eV", "methods_and_checks": ["Plane-wave PAW DFT in VASP 6.6.1, as the difference of total energies with and without a core hole, corrected on a surface for the hole's periodic images. Each functional takes the same structure, which r²SCAN+rVV10 in our DFT code relaxed, mostly from a learned potential's proposal. Each element's binding energies are tied to one measured line, so the functionals' agreement on their size shows little, and it's their changes between members that test them. The runs have a frozen core, and on our test molecules r²SCAN's 2p shifts of Al, Si, P and S were on average 6 to 7% larger than all-electron PySCF's, by up to 0.6 eV, and some metals' were off by as large a share or more. A small shift whose initial- and final-state parts nearly cancel can be off by a larger one. A member with unlike atoms of an element gives the sort that its note names. Unless the quantity names an element, that atom can be of another element from one member to the next, as the one that binds comes first. Outside metals each face has its own zero, its vacuum level, so a change of binding energy between faces includes that of their potentials, and spectra wouldn't show it as it stands. Members can differ in their site and coverage, and their own records have the known errors."], "members": [{"member": "TiBr4", "note": "4f7/2 of surface W bonded to 10 W, and to Ti and Br of the species; its sort is unchecked against measurements", "r²SCAN": -0.31, "RPBE": -0.28, "PBEsol": -0.27}, {"member": "HfBr4", "note": "4f7/2 of surface W bonded to 10 W, and to Br of the species; its sort is unchecked against measurements", "r²SCAN": -0.2, "RPBE": -0.19, "PBEsol": -0.17}], "agreement": {"margin": 0.1, "all methods": {"on_each_member's_sign": {"agree": 2, "disagree": 0}, "on_each_pair's_order": {"agree": 0, "disagree": 0, "too_close_to_tell": 1}}, "RPBE against r²SCAN": {"on_each_member's_sign": {"agree": 2, "disagree": 0}, "on_each_pair's_order": {"agree": 0, "disagree": 0, "too_close_to_tell": 1}, "mean_difference": 0.02, "mean_absolute_difference_as_percent_of_the_mean_size": 7.8, "mean_absolute_difference_in_changes_between_members_as_percent_of_their_mean_size": 18.2}, "PBEsol against r²SCAN": {"on_each_member's_sign": {"agree": 2, "disagree": 0}, "on_each_pair's_order": {"agree": 0, "disagree": 0, "too_close_to_tell": 1}, "mean_difference": 0.035, "mean_absolute_difference_as_percent_of_the_mean_size": 13.7, "mean_absolute_difference_in_changes_between_members_as_percent_of_their_mean_size": 9.1}}}]}